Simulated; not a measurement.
{"formula": "K2ZnNiF6", "space_group": "Fm-3m", "property": "electric field gradients and quadrupole couplings", "method": {"name": "r²SCAN+U (U = 2.4 eV on Ni)", "program": "dft", "known_error": "In our tests on 74 crystals, none a known magnet or with a U, 83 quadrupole couplings lay typically 10% from the measured ones, but small ones can be far off, and in four salts with nearly degenerate d orbitals Fe's Mössbauer splittings were mostly 1.6 to 3 times too large."}, "notes": ["The gradients are for atoms at rest. Vzz is the tensor's principal value of largest size. A coupling is the size of eQVzz/h, for the isotope's tabulated quadrupole moment Q (Stone, IAEA, INDC(NDS)-0833, 2021).", "The gradients are those of the magnetic state, whose order, uneven filling of the orbitals or slight distortion can give a site a gradient or an asymmetry that the structure's symmetry forbids. Where it makes a site's atoms differ, the largest is given. An NQR line leaves out the hyperfine field of that order, which would split it.", "The remaining notes are on the crystal's structure and ground state.", "In our tests on five chlorides and bromides, the gap in r²SCAN with a U was up to 1.5 eV too narrow. We have tested no fluoride, whose gap may be several eV too narrow.", "r²SCAN+U can choose the wrong magnetic order, or give one to a crystal that really has none."], "caution": "The crystal's structure or ground state is in some doubt; see the notes after the results.", "values": {"sites": {"K": {"Vzz_1e21_V_per_m2": 0.0}, "Zn": {"Vzz_1e21_V_per_m2": 0.016, "asymmetry": 0.0, "isotope": "67Zn", "quadrupole_coupling_size_MHz": 0.048, "highest_NQR_line_MHz": 0.014}, "Ni": {"Vzz_1e21_V_per_m2": 0.0}, "F": {"Vzz_1e21_V_per_m2": 9.96, "asymmetry": 0.0, "Vzz_axis": "along ⟨100⟩ (along its bonds to Ni and Zn)"}}}, "structure": {"cell": {"a": 8.056}, "sites": [["K", "8c", 0.25, 0.25, 0.25], ["Zn", "4a", 0, 0, 0], ["Ni", "4b", 0.5, 0.5, 0.5], ["F", "24e", 0.2509, 0, 0]], "relaxed_in": "r²SCAN+U (U = 2.4 eV on Ni)", "starting_structure": "a calculated one from the Alexandria database"}, "ground_state": {"method": "r²SCAN+U", "program": "dft", "energy_above_hull_meV_per_atom": 3, "magnetic_order": "antiferromagnetic"}, "notes_on_the_results": {"notes": ["Among the atoms of F, Vzz lies along 3 different directions.", "By Löwdin's projections, F's p orbital along the axis of Vzz holds 1.85 electrons, and the two across it 1.97 each on average. These counts move charge from anions to cations, so they compare only between sites with like neighbours, and to about 0.03 electron. In our tests an imbalance of under 0.2 electron followed the gradient poorly.", "The remaining notes are on the crystal's structure and ground state.", "In rougher runs, whose k-points may differ, another magnetic order lies only 1.0 meV per Ni above the one that is given, and has a gap in r²SCAN+U that is about 0.4 eV wider."]}, "run_times": {"this_property": ["r²SCAN+U single point with electric field gradients (20 atoms, 216 k-points, spin-polarised): 21 s on 16 vCPUs (AMD EPYC).", "r²SCAN+U single point (20 atoms, 216 k-points, spin-polarised): 23 s on 16 vCPUs (Intel Xeon).", "Together these used 12 vCPU-minutes."]}}